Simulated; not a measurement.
{"formula": "KSn2VCl8", "space_group": "P-1", "property": "orbital make-up of the electronic states", "method": {"name": "r²SCAN+U+rVV10 (U = 1 eV on V), with Löwdin's projections of the states", "program": "our DFT code", "known_error": "In our tests on eleven compounds of Cr to Ni, VASP's U, which acts on other orbitals than our DFT code's, gave the d states 1 to 9 points more of the valence edge, in one made the lowest empty state another band's, and moved the d states' centre up by up to 0.4 eV and the anion's p down by up to 0.6 in the five where those were compared, while another choice of orbitals often changes a share by 10 to 60% of itself."}, "notes": ["Our DFT code projects the states on free atoms' orbitals, made orthogonal by Löwdin's method, and our own script averages over energy, so counts and shares are approximate.", "A shell's centre is the mean energy of the middle 80% of its filled states, over all its element's atoms, and its marks are the means around their 10% and 90% points. Its count includes its share of the bonds, so a formally empty shell has one too.", "Energies are from the valence-band top, and states are counted down to −17 eV. A shell may have gaps between its marks, so its centre is a mean and needn't be a level. Weight in a distant band can pull a mark far out, and the centre too.", "The U lowers the filled states of the shell that it acts on and raises the empty ones, so these figures depend on its size.", "The shares of the highest filled and the lowest empty state are means over any states that are degenerate with them. Those within 0.3 eV can differ, since a flatter band nearby can outweigh that state.", "The rest of the states lies in shells that aren't named, such as most elements' outer s, or in no orbital, as between the atoms. Most metals' empty p shells aren't projected on, so their neighbours' counts and shares take in part of that weight.", "These states are calculated without spin–orbit coupling, which would split Sn 5p.", "The remaining notes are on the crystal's structure and ground state.", "In our tests on five chlorides and bromides, the gap in r²SCAN with a U was up to 1.5 eV too narrow.", "r²SCAN+U+rVV10 can choose the wrong magnetic order, or give one to a crystal that really has none."], "caution": "The crystal's structure or ground state is in some doubt; see the notes after the results.", "values": {"filled_shells": {"K 3p": {"electrons_per_atom": 6.0, "centre_eV": -12.48, "lower_mark_eV": -12.5, "upper_mark_eV": -12.4}, "Sn 5s": {"electrons_per_atom": 1.9, "centre_eV": -4.58, "lower_mark_eV": -7.6, "upper_mark_eV": -0.5}, "Sn 5p": {"electrons_per_atom": 1.4, "centre_eV": null, "lower_mark_eV": null, "upper_mark_eV": -1.1}, "V 3d": {"electrons_per_atom": 3.4, "centre_eV": -2.05, "lower_mark_eV": -5.2, "upper_mark_eV": -0.3}, "Cl 3p": {"electrons_per_atom": 5.5, "centre_eV": -2.62, "lower_mark_eV": -4.3, "upper_mark_eV": -1.2}}, "shares_within_0.3_eV_of_the_valence_band_top_percent": {"Cl 3p": 42, "V 3d": 40, "Sn 5s": 12, "Sn 5p": 4, "the rest": 1}, "shares_within_0.3_eV_of_the_conduction_band_bottom_percent": {"V 3d": 83, "Cl 3p": 15, "Sn 5p": 1, "the rest": 1}, "shares_of_the_highest_filled_state_percent": {"Cl 3p": 45, "V 3d": 32, "Sn 5s": 16, "Sn 5p": 5, "the rest": 1}, "shares_of_the_lowest_empty_state_percent": {"V 3d": 85, "Cl 3p": 12, "Sn 5p": 1, "the rest": 2}, "other_spins_edge_below_the_valence_band_top_eV": 0.3, "other_spins_edge_above_the_conduction_band_bottom_eV": 1.22, "top_and_bottom_have_opposite_spins": false}, "structure": {"cell": {"a": 6.354, "b": 6.49, "c": 8.19, "alpha": 87.18, "beta": 72.48, "gamma": 95.45}, "sites": [["K", "1a", 0, 0, 0], ["Sn", "2i", 0.3654, 0.4493, 0.2699], ["V", "1b", 0, 0, 0.5], ["Cl", "2i", 0.0986, 0.694, 0.6118], ["Cl", "2i", 0.2226, 0.1973, 0.6318], ["Cl", "2i", 0.2514, 0.5654, 0.0023], ["Cl", "2i", 0.3223, 0.0431, 0.2343]], "relaxed_in": "r²SCAN+U+rVV10 (U = 1 eV on V)", "starting_structure": "a calculated one from the Alexandria database"}, "ground_state": {"method": "r²SCAN+U+rVV10", "program": "our DFT code", "energy_above_hull_meV_per_atom": 42, "magnetic_order": "ferromagnetic", "kind_of_order_is_decided_in_this_method": false}, "notes_on_the_results": {"notes": ["Part of Sn 5p lies far down, among the s bands, which pull its lower mark down to −15.0 eV, and can pull its centre too, which comes out at −4.82 eV, so neither is given as a value.", "The highest energy at which K 3p holds most of the states is −12.42 eV, and the next band begins 5.45 eV above that.", "The remaining notes are on the crystal's structure and ground state.", "The crystal's relaxation moved far from the starting structure.", "The magnetic order is undecided, since the lowest states are too close to rank with confidence.", "The gap depends on the order: in r²SCAN+U+rVV10 and on the same k-points, another state, with opposed spins and no net moment, has a gap that is 0.19 eV wider.", "The electrons with a U may settle in several states, and this is the lowest that a search found in this cell."]}, "run_times": {"this_property": ["Our DFT code, r²SCAN+U+rVV10 single point with density of states (12 atoms, 4×4×4 k-mesh, 567-point k-mesh for the density of states, spin-polarised): 2.4 min on 16 vCPUs (Intel Xeon)."]}}